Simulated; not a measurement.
{"property": "capture of carriers at a defect's level", "host": "zinc-blende GaAs", "formula": "GaAs", "space_group": "F-43m", "defect": "an interstitial Ta", "symbol": "Ta_i", "level": "(+1/0)", "series": ["Capture at the levels of Ta_i in zinc-blende GaAs", "Capture at the (+1/0) level of Ta_i in zinc-blende GaAs, alone and with a neighbouring defect", "Capture at the (+1/0) level of interstitials in zinc-blende GaAs", "Capture at the (+1/0) level of interstitial Ta, in several hosts"], "method": "Every value is calculated by DFT, and not measured, in our plane-wave PAW DFT code. Each is under its method's name: the screened hybrid HSE06; DD-r²SCAN, which is r²SCAN with a share of 1/ε∞ = 0.086 of unscreened exact exchange; the middle-range hybrid HISS; or plain r²SCAN, whose gap is too narrow. The cell has 216 sites, on r²SCAN's lattice, with one mean-value k-point and smooth cutoffs centred on 300 eV (HSE06 and HISS) and 360 eV (DD-r²SCAN and r²SCAN). The defect's runs and the band edges take large frozen cores for As. Each charge's start came from a search of many sites, shapes and spins in r²SCAN and HSE06. HSE06 relaxed those starts. To find two states that a downhill path joins, one charge's structure is then given the other charge and relaxed. Each method relaxed both states at those spins, and followed each along the line through the minima, with closed shells kept unpolarised. Lower electronic states were searched for at both minima's structures, and not at the other points. The points take a looser SCF tolerance than the default, which moved a test's energy by under 0.2 meV. Where the carrier leaves its orbital on the defect, the difference of the two curves is extended as a straight line. Levels have Kumagai and Oba's correction (Phys. Rev. B 89, 195205), and count from that method's own band edges. The ions beyond the cell are added, as a second vibration that a point charge displaces, to the relaxation energies, Huang–Rhys factors, light, barriers and cross-sections. Cross-sections follow Alkauskas, Yan and Van de Walle (Phys. Rev. B 90, 075202), on each method's anharmonic curves. All take HSE06's electron–phonon coupling with the bands within 26 meV of the edge, uncorrected for the cell's charge, and a point charge's Sommerfeld factor at HSE06's harmonic mean mass. That analysis is by our own code. There is no spin–orbit coupling, dispersion term, vibrational entropy or narrowing of the gap by vibrations.", "lab_check": {"result": "This kind missed most of the marks that were set before it was compared with measurements. Only its levels passed. The figures are HSE06's, mostly for Si, Ge and GaN, and no gate oxide or silicon nitride was checked.", "levels": "Passed in HSE06 and DD-r²SCAN, and missed in the other two. 55 of 57 were found, and missed by 0.13 eV on average (10% of the gap), and by up to 0.67. DD-r²SCAN's missed by 0.13, HISS's by 0.18 and r²SCAN's by 0.28. Differences within a host missed by 0.14 eV, which is 90% of their mean size, though those over 0.2 eV had the right sign in 93% of pairs. The only three in oxides (Ga₂O₃ and ZnO) were all about 0.4 eV too shallow (34 to 71% of their depth). HSE06's gaps of GaN and AlN are 8% too narrow, and the other hybrids' 5 to 16% too wide. Oxides' gaps may be further off.", "relaxation_energies": "Missed. 20 were too large by 0.17 eV on average (53% of the measured mean), as an offset and not a factor, and the other hybrids' were larger still. In GaN about 0.07 eV of that comes from how the measured ones are defined. Changes within a host were good to 28%, and those over 0.1 eV had the right sign in 96% of pairs. Ten phonon energies were 37% too low, largely as they leave out the ions beyond the cell.", "light": "Missed. All 16 energies were too low, by 0.45 eV on average (17%; DD-r²SCAN's missed by 12% and HISS's by 11%) and by up to 1.3 in ZnO, though changes over 0.2 eV within a host all had the right sign. Ten widths in GaN were within 11% on average, but their order was unreliable.", "cross_sections": "Missed badly. 30 of 44 got a value. The 16 that release under three times their relaxation energy were off by a median factor of 10, and by up to 10⁵. The other 14 were off by a median factor of about 6,000, and by up to 10¹⁰ or more, nearly all too low, as were all 7 at attractive centres.", "barriers": "Missed. The cross-sections' own had a value for only 11, which missed by 0.02 eV on average, or as much as their size. Of the 16 classical barriers on the curves, 8 were under 0.1 eV, and the rest were 0.12 to 2.3 eV. So a high barrier or a small cross-section here doesn't show that the real capture is slow."}, "known_error": "A random sample, of 69 levels of 25 defects, was repeated in HSE06 in a cell about twice as large, at one k-point. In gaps over 2 eV the levels moved by 0.3% of the gap on average, the relaxation energies by 1.5% of their mean and the barriers by 5% of theirs. In narrower gaps those were 1.3%, 7% and 27%, the last mostly in a few cases. Cross-sections typically moved under twofold, but at worst by over 10⁵ (in Ge). By the later, fuller set of those repeats, about one in nine distances between the minima, and one in seven Huang–Rhys factors, moved by 10% or more. Searching 26 crossings in all coordinates changed their barriers by about 20% of their mean, and lowered 5 by over 0.1 eV. In a small cell, VASP's HSE06 repeated 172 sums of the two relaxation energies to 0.3% of their mean in the wider gaps, and to 0.5% in the narrower. In one more it ended in another electronic state, and was 55% higher. A barrier that rests on an extended curve is rough. Searching 47 defects again, with three times the random moves, found a state that was over 0.1 eV lower at 5 of their 154 stable charges (3%), all in oxides.", "definitions": "Q is the mass-weighted distance along the straight line from the higher charge's minimum (x = 0) to the lower's (x = 1). A charge's relaxation energy is its energy at the other's structure above its own minimum. Its phonon energy is from the cell's curvature along Q about that minimum, and its Huang–Rhys factor counts the phonons in its relaxation. A barrier on the curves is the least classical energy at which the two states meet, with the carrier at its band's edge. Tunnelling or a crossing off the line can make a real activation energy far lower, and a repulsive centre's field adds to it. Marcus's is (released − λ)²/4λ, for the mean relaxation energy λ, where the two are within twofold. A capture is inverted if it releases more than the final charge's relaxation energy. Light's energies are vertical ones, between the level and that band's edge. They're given where they lie in the gap and both charges keep the carrier on the defect, and don't show that it glows. A width is at half height, for a Gaussian. It takes one vibration along the line for all those in the cell, and so is narrower than they would give wherever soft and stiff ones both take part. A cross-section is for direct capture by many phonons alone, into one final structure, and is the coefficient over √(3kT/m), with the density-of-states mass. It leaves out capture through excited or hydrogen-like states, other vibrations, Auger capture and light, so a real one can be far larger. The carrier is taken to be in its band, though many oxides trap holes by themselves. A host's atom between the sites, with an empty site beside it, has sometimes just swung aside by about 1 Å, with its bonds whole. A small v is a vacancy.", "notes_with_values_in_HSE06_unless_they_name_another_method": ["Some of these results are doubtful; see the notes after them."], "band_gap_eV": {"HSE06": 1.35, "DD-r²SCAN": 1.35, "HISS": 1.72, "r²SCAN": 0.96}, "level_above_valence_band_eV": {"HSE06": 1.29, "DD-r²SCAN": 1.27, "HISS": 1.55, "r²SCAN": 1.02}, "distance_between_the_minima_u½Å": {"HSE06": 3.61, "DD-r²SCAN": 3.46, "HISS": 3.62, "r²SCAN": 3.41}, "longest_move_of_an_atom_Å": {"HSE06": 0.15, "DD-r²SCAN": 0.15, "HISS": 0.15, "r²SCAN": 0.15}, "part_of_each_relaxation_energy_from_ions_beyond_the_cell_eV": 0.01, "states": [{"charge": 1, "net_spin_μB": 2, "structure_in_HSE06": "One Ta lies between the sites, with 4 Ga at 2.52 to 2.70 Å and 6 As at 2.84 to 2.87 Å.", "relaxation_energy_eV": {"HSE06": 0.21, "DD-r²SCAN": 0.2, "HISS": 0.22, "r²SCAN": 0.19}, "phonon_energy_meV": {"HSE06": 11, "DD-r²SCAN": 11, "HISS": 11, "r²SCAN": 11}, "Huang_Rhys_factor": {"HSE06": 18.0, "DD-r²SCAN": 17.0, "HISS": 19.0, "r²SCAN": 16.0}}, {"charge": 0, "net_spin_μB": 1, "structure_in_HSE06": "One Ta lies between the sites, with 4 Ga at 2.56 to 2.77 Å and 6 As at 2.81 to 2.93 Å.", "relaxation_energy_eV": {"HSE06": 0.19, "DD-r²SCAN": 0.19, "HISS": 0.21, "r²SCAN": 0.18}, "phonon_energy_meV": {"HSE06": 12, "DD-r²SCAN": 12, "HISS": 12, "r²SCAN": 12}, "Huang_Rhys_factor": {"HSE06": 15.0, "DD-r²SCAN": 15.0, "HISS": 16.0, "r²SCAN": 14.0}}], "electron_capture": {"reaction": "Ta_i(+1) + e⁻ → Ta_i(0)", "centre": "attractive", "energy_released_eV": {"HSE06": 0.06, "DD-r²SCAN": 0.08, "HISS": 0.17, "r²SCAN": -0.07}, "barrier_on_the_curves_eV": {"HSE06": 0.03, "DD-r²SCAN": 0.02, "HISS": 0.0, "r²SCAN": 0.09}, "Marcus's_barrier_eV": {"HSE06": 0.03, "DD-r²SCAN": 0.02, "HISS": 0.0, "r²SCAN": 0.08}, "absorbed_light_that_frees_the_carrier_eV": {"HSE06": 0.26, "DD-r²SCAN": 0.28, "HISS": 0.39, "r²SCAN": 0.12}, "doubts_on_the_cross_section": "The coupling is that of one of several orbitals of nearly the same energy, so the carrier's own may differ. With the coupling at Ta_i(+1) instead, HSE06 gives 3.4e-16 cm². An attractive centre often captures much faster through its hydrogen-like states.", "direct_multiphonon_cross_section_at_300_K_cm²": {"HSE06": 6.3e-18, "DD-r²SCAN": 9.7e-18, "HISS": 3.3e-17, "r²SCAN": 1.5e-19}, "its_range_among_the_hybrids_in_decades": 0.7, "in_HSE06": {"coupling_eV_per_u½Å": 0.0005, "coupling_taken_at": "Ta_i(0)", "Sommerfeld_factor_at_300_K": 3.2, "coefficient_at_300_K_cm³_per_s": 3e-10, "cross_section_cm²": {"150 K": 6.8e-18, "450 K": 5e-18}, "its_activation_energy_near_300_K_eV": -0.01}}, "hole_capture": {"reaction": "Ta_i(0) + h⁺ → Ta_i(+1)", "centre": "neutral", "energy_released_eV": {"HSE06": 1.29, "DD-r²SCAN": 1.27, "HISS": 1.55, "r²SCAN": 1.02}, "barrier_rests_on_an_extended_curve_in": "HSE06, DD-r²SCAN, HISS and r²SCAN", "barrier_on_the_curves_eV": {"HSE06": 2.2, "DD-r²SCAN": 2.05, "HISS": "over 2.5", "r²SCAN": 1.24}, "Marcus's_barrier_eV": {"HSE06": 1.51, "DD-r²SCAN": 1.49, "HISS": 2.06, "r²SCAN": 0.98}, "emitted_light_eV": {"HSE06": 1.09, "DD-r²SCAN": 1.07, "HISS": 1.32, "r²SCAN": 0.84}, "its_width_at_0_K_eV": {"HSE06": 0.12, "DD-r²SCAN": 0.12, "HISS": 0.13, "r²SCAN": 0.12}, "doubts_on_the_cross_section": "In HSE06 the capture releases over three times its relaxation energy, where one vibration gives far too little, and other routes usually take over. The coupling is that of one of several orbitals of nearly the same energy, so the carrier's own may differ.", "direct_multiphonon_cross_section_at_300_K_cm²": {"HSE06": "under 1e-24", "DD-r²SCAN": "under 1e-24", "HISS": "under 1e-24", "r²SCAN": "under 1e-24"}, "in_HSE06": {"coupling_eV_per_u½Å": 0.0023, "coupling_taken_at": "Ta_i(+1)", "Sommerfeld_factor_at_300_K": 1.0}}, "agreement_between_methods": {"the_level_lies": {"in the gap's upper half": "HSE06, DD-r²SCAN and HISS", "outside the gap": "r²SCAN"}, "the_lower_barrier_on_the_curves_is": {"the electron's": "HSE06, DD-r²SCAN, HISS and r²SCAN"}, "the_electron's_capture_is": {"not inverted": "HSE06, DD-r²SCAN, HISS and r²SCAN"}, "the_hole's_capture_is": {"inverted": "HSE06, DD-r²SCAN, HISS and r²SCAN"}, "range_of_λ_among_the_hybrids_as_percent_of_its_mean": 11}, "atoms_in_HSE06": {"orbital_that_takes_the_carrier": "By Löwdin's projections at x = 0.5 and one k-point, which can make like atoms differ, it has 50% on Ta1 (mostly d) and 10% on As2 (mostly p), and 3% on the half of the atoms that is furthest from the defect.", "bonds_and_near_distances_that_change_most_Å_from_+1_to_0": ["Ga4–Ta1 2.700 → 2.575", "Ga3–Ta1 2.698 → 2.574", "As1–Ga4 2.542 → 2.639", "As3–Ga3 2.542 → 2.639", "As4–Ga1 2.606 → 2.516", "Ga1–As5 2.606 → 2.516"], "columns": "atom | place at x = 0, in Å from the defect's middle | move to x = 1, in Å | moments at x = 0 and 1, in μB | Bader charges likewise", "nearest_atoms": ["Ta1 | 0.00 0.00 0.00 | 0.06 -0.03 0.03 | 1.16 0.58 | 0.92 0.81", "Ga1 | -1.46 1.46 -1.46 | 0.09 0.02 -0.02 | 0.02 0.02 | 0.59 0.62", "Ga2 | -1.55 -1.56 1.56 | 0.01 -0.06 0.06 | 0.05 0.04 | 0.71 0.74", "Ga3 | 1.56 -1.56 -1.55 | 0.01 0.11 0.06 | 0.05 0.02 | 0.71 0.63", "Ga4 | 1.56 1.55 1.56 | 0.01 -0.06 -0.11 | 0.05 0.02 | 0.71 0.63", "As1 | 0.04 -0.04 2.84 | -0.06 -0.06 0.00 | 0.09 0.06 | -0.88 -0.88", "As2 | 2.84 -0.04 0.04 | 0.15 0.01 -0.01 | 0.09 0.01 | -0.88 -0.88", "As3 | 0.04 -2.84 0.04 | -0.06 0.00 0.06 | 0.09 0.06 | -0.88 -0.88", "As4 | 0.09 2.86 0.09 | -0.05 0.04 -0.05 | 0.04 0.01 | -0.89 -0.88", "As5 | 0.09 -0.09 -2.87 | -0.05 0.05 -0.03 | 0.04 0.01 | -0.89 -0.88", "As6 | -2.87 -0.09 0.09 | 0.11 -0.01 0.01 | 0.04 0.05 | -0.89 -0.88"]}, "curves_in_HSE06": {"columns": "x | Q in u½Å | the cell's energy in eV above its own minimum, of Ta_i(+1) | of Ta_i(0). Brackets mark a point that the curve leaves out, as one charge's electrons are changing their state there or before it, and a dash one that wasn't obtained.", "points": ["-3.48 | -12.58 | 2.627 | –", "-2.65 | -9.58 | 1.429 | –", "-1.81 | -6.54 | 0.625 | –", "-0.88 | -3.19 | 0.140 | (0.265)", "0.00 | 0.00 | 0.000 | 0.177", "0.25 | 0.90 | 0.011 | 0.105", "0.50 | 1.81 | 0.045 | 0.049", "0.75 | 2.71 | 0.104 | 0.013", "1.00 | 3.61 | 0.190 | 0.000", "1.83 | 6.60 | (0.507) | 0.179", "2.48 | 8.94 | – | 0.639", "3.10 | 11.21 | – | 1.429", "3.73 | 13.47 | – | 2.626"]}, "host_crystal": {"primitive_cell_Å": ["2.8340 -2.8341 0.0000", "-2.8340 0.0000 -2.8340", "2.8340 2.8341 0.0000"], "supercell_matrix": [[3, 6, 3], [3, 0, 3], [3, 0, -3]], "nearest_image_Å": 17, "means_over_directions_in_r²SCAN": {"optical_permittivity": 11.67, "static_permittivity": 13.6, "mean_longitudinal_optical_phonon_meV": 36}, "masses_of_one_band_and_valley_in_HSE06": {"electron": {"density_of_states": 0.061, "harmonic_mean": 0.061}, "hole": {"density_of_states": 0.58, "harmonic_mean": 0.13}}}, "notes_on_the_results": {"notes_with_values_in_HSE06_unless_they_name_another_method": ["In DD-r²SCAN and r²SCAN the carrier changes its orbital on the defect between the minima. The curves keep to one orbital, so barriers beyond that change are less sure.", "In r²SCAN the level lies outside the gap, so one of the two charges would give up its carrier to a band.", "In this host bonds that should be equal can come out slightly unequal. "]}, "run_times": ["HSE06 relaxation and search for lower electronic states in our DFT code, 3 runs (217 atoms): 36 to 46 s each on one H100.", "HSE06 in our DFT code: both charges' relaxations, the points of both curves, and the searches for lower electronic states (217 atoms): 403 s on one H100.", "HSE06 relaxation of the perfect supercell, and band edges in the primitive cell, in our DFT code (216 atoms): 13 s on one H200.", "HSE06 electron–phonon couplings with the band edges in our DFT code (217 atoms): 227 s on one H100.", "DD-r²SCAN in our DFT code: both charges' relaxations, the points of both curves, and the searches for lower electronic states (217 atoms): 586 s on one H100.", "DD-r²SCAN relaxation of the perfect supercell, and band edges in the primitive cell, in our DFT code (216 atoms): 17 s on one H100.", "HISS in our DFT code: both charges' relaxations, the points of both curves, and the searches for lower electronic states (217 atoms): 563 s on one H100.", "HISS relaxation of the perfect supercell, and band edges in the primitive cell, in our DFT code (216 atoms): 24 s on one H100.", "r²SCAN in our DFT code: both charges' relaxations, the points of both curves, and the searches for lower electronic states (217 atoms): 2,727 s on 32 vCPUs (Intel Xeon 6975P-C).", "r²SCAN relaxation of the perfect supercell, and band edges in the primitive cell, in our DFT code (216 atoms): 34 s on 32 vCPUs (AMD EPYC)."]}